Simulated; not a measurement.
{"formula": "Ca3Mg3In2", "space_group": "P-62m", "property": "electric field gradients and quadrupole couplings", "method": {"name": "r²SCAN", "program": "dft", "known_error": "In our tests on 74 crystals, none a known magnet or with a U, 83 quadrupole couplings lay typically 10% from the measured ones, but small ones can be far off, and in four salts with nearly degenerate d orbitals Fe's Mössbauer splittings were mostly 1.6 to 3 times too large."}, "notes": ["The gradients are for atoms at rest. Vzz is the tensor's principal value of largest size. A coupling is the size of eQVzz/h, for the isotope's tabulated quadrupole moment Q (Stone, IAEA, INDC(NDS)-0833, 2021).", "Spin–orbit coupling is left out, which can move the gradients at and beside In. In our tests it moved some heavy elements' by next to nothing, and Bi's in Bi₂Se₃ by over half.", "The gradients are those of the magnetic state, whose order, uneven filling of the orbitals or slight distortion can give a site a gradient or an asymmetry that the structure's symmetry forbids. Where it makes a site's atoms differ, the largest is given. An NQR line leaves out the hyperfine field of that order, which would split it."], "caution": "Some of these results are doubtful; see the notes after them.", "structure": {"cell": {"a": 7.879, "c": 4.399}, "sites": [["Ca", "3f", 0.4035, 0, 0], ["Mg", "3g", 0.7631, 0, 0.5], ["In", "2d", "1/3", "2/3", 0.5]], "relaxed_in": "r²SCAN", "starting_structure": "a calculated one from the Alexandria database"}, "values": {"sites": {"Ca": {"Vzz_1e21_V_per_m2": 2.17, "asymmetry": 0.53, "isotope": "43Ca", "quadrupole_coupling_size_MHz": 2.14, "highest_NQR_line_MHz": 0.445}, "Mg": {"Vzz_1e21_V_per_m2": 1.65, "asymmetry": 0.26, "isotope": "25Mg", "quadrupole_coupling_size_MHz": 7.95, "highest_NQR_line_MHz": 2.35}, "In": {"Vzz_1e21_V_per_m2": 4.96, "asymmetry": 0.0, "Vzz_axis": "along c", "isotope": "115In", "quadrupole_coupling_size_MHz": 92.6, "highest_NQR_line_MHz": 15.4}}}, "ground_state": {"method": "r²SCAN", "program": "dft", "energy_above_hull_meV_per_atom": 99, "magnetic_order": "ferromagnetic", "kind_of_order_is_decided_in_this_method": false}, "notes_on_the_results": {"notes": ["By Löwdin's projections, In's p orbital along the axis of Vzz holds 0.96 electrons, and the two across it 1.10 each on average. These counts move charge from anions to cations, so they compare only between sites with like neighbours, and to about 0.03 electron. In our tests an imbalance of under 0.2 electron followed the gradient poorly.", "At Ca and Mg, a coarser mesh of k-points may change the gradient by up to a quarter, or by 0.04 × 10²¹ V/m² where it is small.", "The remaining notes are on the crystal's structure and ground state.", "The magnetic order is undecided, since the lowest states are too close to rank with confidence. DFT often gives a metal weak moments that the real one lacks, so this one's may not be real."]}, "run_times": {"this_property": ["r²SCAN single point with electric field gradients, 2 runs (8 atoms, spin-polarised): 49 s (960 k-points) and 80 s (2,299 k-points) on 16 vCPUs (AMD EPYC).", "r²SCAN single point (8 atoms, 539 k-points, spin-polarised): 1.8 min on 4 vCPUs (AMD EPYC).", "Together these used 42 vCPU-minutes."]}}